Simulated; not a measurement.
{"formula": "V2SnC", "space_group": "R-3m", "property": "electric field gradients and quadrupole couplings", "method": {"name": "r²SCAN", "program": "dft", "known_error": "In our tests on 74 crystals, none a known magnet or with a U, 83 quadrupole couplings lay typically 10% from the measured ones, but small ones can be far off, and in four salts with nearly degenerate d orbitals Fe's Mössbauer splittings were mostly 1.6 to 3 times too large."}, "notes": ["The gradients are for atoms at rest. Vzz is the tensor's principal value of largest size. A coupling is the size of eQVzz/h, for the isotope's tabulated quadrupole moment Q (Stone, IAEA, INDC(NDS)-0833, 2021).", "Spin–orbit coupling is left out, which can move the gradients at and beside Sn. In our tests it moved some heavy elements' by next to nothing, and Bi's in Bi₂Se₃ by over half.", "The gradients are those of the magnetic state, whose order, uneven filling of the orbitals or slight distortion can give a site a gradient or an asymmetry that the structure's symmetry forbids. Where it makes a site's atoms differ, the largest is given. An NQR line leaves out the hyperfine field of that order, which would split it.", "The remaining notes are on the crystal's structure and ground state.", "r²SCAN puts grey tin, the reference for Sn, about 0.1 eV per atom too far below white tin, the metal (against the real difference in Mehl et al., arXiv:2010.07168). So a metal's formation energy can be about 0.1 eV too high for each Sn atom, as our fit to measured intermetallics also finds, with a wide scatter. That changes its energy above the hull only where elemental Sn is a competing phase.", "r²SCAN can give a metal moments that are too large, or that the real one lacks, and can choose the wrong order."], "caution": "Some of these results are doubtful; see the notes after them.", "values": {"sites": {"V": {"Vzz_1e21_V_per_m2": 0.15, "asymmetry": 0.03, "Vzz_axis": "along c", "isotope": "51V", "quadrupole_coupling_size_MHz": 0.184, "highest_NQR_line_MHz": 0.039}, "Sn": {"Vzz_1e21_V_per_m2": -27.6, "asymmetry": 0.0}, "C": {"Vzz_1e21_V_per_m2": 0.07, "asymmetry": 0.01}}}, "structure": {"cell": {"a": 3.099, "c": 19.867}, "sites": [["V", "6c", 0, 0, 0.2168], ["Sn", "3a", 0, 0, 0], ["C", "3b", 0, 0, 0.5]], "relaxed_in": "r²SCAN", "starting_structure": "a calculated one from the Alexandria database"}, "ground_state": {"method": "r²SCAN", "program": "dft", "energy_above_hull_meV_per_atom": 58, "magnetic_order": "antiferromagnetic"}, "notes_on_the_results": {"notes": ["By Löwdin's projections, V's d orbitals hold 3.89 electrons, and dxy + dx²−y² − (dxz + dyz)/2 − dz² is −0.05, with z along the axis of Vzz. These counts move charge from anions to cations, so they compare only between sites with like neighbours, and to about 0.03 electron. A positive imbalance makes Vzz more positive, but uneven p orbitals, which aren't counted, often outweigh it.", "At Sn and C, a coarser mesh of k-points may change the gradient by up to a quarter, or by 0.04 × 10²¹ V/m² where it is small.", "The remaining notes are on the crystal's structure and ground state.", "The crystal's relaxation began in space group C2/m with 4 atoms in the primitive cell, and ended within 0.03 Å of the higher symmetry of space group R-3m.", "Another structure of this formula, one built by analogy with a form of Nb₂SnC, in space group P6_3/mmc, lies 13 meV per atom below the crystal."]}, "run_times": {"this_property": ["r²SCAN single point with electric field gradients, 2 runs (8 atoms, spin-polarised): 36 s (1,800 k-points) and 63 s (4,056 k-points) on 16 vCPUs (Intel Xeon).", "r²SCAN single point (8 atoms, 768 k-points, spin-polarised): 10 s on 16 vCPUs (AMD EPYC).", "Together these used 29 vCPU-minutes."]}}